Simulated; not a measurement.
{"title": "First ligand exchange, on hydroxylated monoclinic HfO₂(-111), with 2.3 terminal OH and 2.3 bridging OH per nm²: Si(OEt)₄ binds at O–H and loses OEt as EtOH", "sort": "first ligand exchange", "process": "Steps of this sort occur in a precursor's half-cycle of atomic layer deposition. These molecules and this surface are one of many combinations that were calculated for comparison, and need not be a working process.", "equation": "O–H* + Si(OEt)₄ → O–Si(OEt)₃* + EtOH", "notation": "A star marks what is bound to the surface. OEt is ethoxo.", "surface": "hydroxylated monoclinic HfO₂(-111), with 2.3 terminal OH and 2.3 bridging OH per nm²", "molecules": ["Si(OEt)₄, tetraethoxysilane (TEOS)", "EtOH, ethanol"], "series": [{"series": "on several surfaces: Si(OEt)₄ binds at X–H and loses OEt as EtOH", "what_changes": "the surface", "here": "hydroxylated monoclinic HfO₂(-111), with 2.3 terminal OH and 2.3 bridging OH per nm²"}, {"series": "on hydroxylated monoclinic HfO₂(-111), with 2.3 terminal OH and 2.3 bridging OH per nm²: M(OEt)₄ binds at O–H and loses OEt as EtOH", "what_changes": "the central atom M", "here": "Si"}, {"series": "on hydroxylated monoclinic HfO₂(-111), with 2.3 terminal OH and 2.3 bridging OH per nm²: SiL₄ binds at O–H and loses L as HL", "what_changes": "the ligand L", "here": "OEt"}, {"series": "on hydroxylated monoclinic HfO₂(-111), with 2.3 terminal OH and 2.3 bridging OH per nm²: a precursor of Si binds at O–H and loses OEt as EtOH", "what_changes": "the rest of the precursor", "here": "Si(OEt)₄"}], "method": {"slab": "The slab was cut from the bulk crystal, with 3 trilayers, of which the lowest is held. Water was split on it, at places that were sought with the learned potential PET-MAD and ranked in r²SCAN+rVV10. Its back has the same ending, which is held too. The cell has r²SCAN+rVV10's own lattice constants. A terminal OH can lean over to bridge two Hf at almost no change of energy, so an adsorbate can move it. On the like face of ZrO₂ every OH is bridging. For this record DFT relaxed all but the 45 held atoms of the slab's 126 (Hf₃₆H₁₂O₇₈), in a periodic cell of 11.87 by 12.09 Å at 114° (1.31 nm²) that is 30 Å high.", "dft": "Plane-wave PAW DFT in our DFT code, with a cutoff of 540 eV (around which the plane waves fade out), the Γ point alone, Gaussian smearing of 0.01 eV and a dipole correction. Each gas is one molecule in a box, at the same cutoff. Structures were converged on r²SCAN+rVV10's own forces, to 0.03 eV/Å unless a doubt says otherwise, by our optimiser, in which a learned potential only chooses the next point. Each energy is then a single point with a search for lower electronic states, magnetic ones included. The values in HSE06-D3(BJ), rev-vdW-DF2, RPBE and ωB97M-V are such single points on r²SCAN+rVV10's structures, and not those methods' own minima or saddles. RPBE has no dispersion term, so can put a state that dispersion binds, as it does a large adsorbed molecule, far too high.", "search": "Paths were searched with the potential PET-MAD (PET-MAD-S 1.6, learned from r²SCAN without spin), with D3(BJ) added. From 16 choices of reacting atoms it relaxed 352 poses with the bonds half made, tried to climb from 38 of them to saddles, and drove the bonds from 20 other starts, and found 19 paths, repeats included. The choices were of these sorts: at an OH bonded to one Hf, with that group's own hydrogen; at an OH bonded to two Hf, with that group's own hydrogen; at an OH bonded to two Hf, with the proton of a neighbour, an OH bonded to one Hf; at an OH bonded to one Hf, with the proton of a neighbour, an OH bonded to two Hf; at an O atom bonded to three Hf, with the proton of a neighbour, an OH bonded to two Hf; at an O atom bonded to three Hf, with the proton of a neighbour, an OH bonded to one Hf. A second learned potential made 192 further searches for saddles and relaxed 200 poses of the adsorbed gas. The path that is given began as the second potential's proposal. 7 of the lowest paths were then tried in DFT. The record gives one that runs downhill from the gas if there is one, and otherwise the lowest, preferring those without side reactions. Each saddle has a negative curvature in DFT, and was followed down on both sides. A lower path, or another reaction altogether, may exist. Any barrier between the gas and the path's start wasn't searched for in DFT.", "zero_point_terms": "They are harmonic, from the vibrations of 15 atoms at and around the reacting bonds, with all the others held. Each is for r²SCAN+rVV10's own states, and needn't suit a method whose value is between others. None is given for a value whose free molecule isn't wholly among those atoms.", "warnings": "The optimiser's points go through the program's interface for dynamics, which can warn of a trajectory's energy whenever the search jumps to an unrelated structure. A real change of electronic state at a given structure shows against its single point, and is then listed as a doubt."}, "known_errors": ["This sort of step missed our check against measurements. Against 4 measured apparent activation energies, of silanes with silica's OH and of water with Al–CH₃, with zero-point terms added, r²SCAN+rVV10 was off by 0.27 eV on average (31% of their mean size), and too low in 2. On the same structures the error was 0.26 eV (30%) in HSE06-D3(BJ), 0.28 eV (33%) in rev-vdW-DF2, 0.48 eV (56%) in RPBE. Of 5 differences over 0.3 eV between those cases, r²SCAN+rVV10 had the right sign in 3, and was off by 0.45 eV (55%) on average. One reference was measured in supercritical CO₂, and one is our slope through two measured rates. No barrier of a metal precursor, or on a nitride, was checked. As a rough test of energies, one molecule's ligand exchanges in r²SCAN+rVV10 released this share of a whole cycle's measured heat, which includes the film's condensation: 72% for Al₂O₃.", "In 97 random steps of this kind, searched with one potential, a second search with twice the tries found a path more than 0.1 eV lower, or one with no barrier, in 16, where barriers averaged 0.9 eV. Three slower ones hadn't ended, and neither search can find a mechanism that wasn't among its routes.", "On our structures, mostly of non-metals, VASP's single points repeated 133 of r²SCAN+rVV10's barriers to 0.008 eV on average (1% of their mean size), and 159 reaction energies to 0.012 eV (1%). A finer k-mesh moved such values by under 0.01 eV on average (under 1%), and by 0.17 eV at most.", "Energies are electronic ones, extrapolated to no smearing, with no zero-point, thermal or entropy terms and no spin–orbit coupling. They hold for this slab and coverage, and the slab's size wasn't varied for this case."], "doubts": ["Some of these results are doubtful; see the notes after them."], "reacting_bonds": {"site_and_mechanism": "at an OH bonded to one Hf, with the proton of a neighbour, an OH bonded to two Hf", "bonds_to_form": ["H118–O138", "Si127–O121"], "bonds_to_break": ["O115–H118", "Si127–O138"], "pairs_that_the_search_drew_together": ["H124–O115"], "bonds_free_to_break_or_stay": ["O121–H124"]}, "outcome": "One saddle was found on the path. The path's largest rise is from the path's start to the products apart.", "values": [{"quantity": "barrier", "definition": "The energy of the saddle less that of the path's start.", "eV": {"r²SCAN+rVV10": 0.63, "HSE06-D3(BJ)": 0.67, "rev-vdW-DF2": 0.56, "RPBE": 0.56, "ωB97M-V": 0.69}, "agreement": "The slab's 4 methods with dispersion span 0.13 eV, or 21% of r²SCAN+rVV10's value.", "zero_point_term_to_add_eV": {"r²SCAN+rVV10": -0.1}}, {"quantity": "saddle's energy from the gas", "definition": "The energy of the saddle less that of the reactants apart. It's negative where the saddle lies below the gas's level.", "eV": {"r²SCAN+rVV10": -1.98, "HSE06-D3(BJ)": -2.0, "rev-vdW-DF2": -1.49, "RPBE": 1.23, "ωB97M-V": -2.04}, "agreement": "The slab's 4 methods with dispersion agree on the sign, and span 0.55 eV, or 28% of r²SCAN+rVV10's value. RPBE, without dispersion, has the opposite sign to r²SCAN+rVV10."}, {"quantity": "reverse barrier", "definition": "The energy of the saddle less that of the path's end.", "eV": {"r²SCAN+rVV10": 0.59, "HSE06-D3(BJ)": 0.69, "rev-vdW-DF2": 0.62, "RPBE": 0.99, "ωB97M-V": 0.56}, "agreement": "The slab's 4 methods with dispersion span 0.13 eV, or 22% of r²SCAN+rVV10's value.", "zero_point_term_to_add_eV": {"r²SCAN+rVV10": -0.09}}, {"quantity": "largest rise", "definition": "Each method's own largest rise from one state to a later one, between the reactants and the products, among the states that it calculated. In r²SCAN+rVV10 it's from the path's start to the products apart.", "eV": {"r²SCAN+rVV10": 0.94, "HSE06-D3(BJ)": 0.9, "rev-vdW-DF2": 0.77, "RPBE": 1.23, "ωB97M-V": 0.97}, "agreement": "The slab's 4 methods with dispersion span 0.20 eV, or 21% of r²SCAN+rVV10's value."}, {"quantity": "adsorption energy", "definition": "The energy of the path's start less that of the reactants apart. It's negative where the gas binds. In that state O121–Si127 formed already, though none of the step's bonds has parted. Only places near the reacting sites were searched.", "eV": {"r²SCAN+rVV10": -2.61, "HSE06-D3(BJ)": -2.67, "rev-vdW-DF2": -2.06, "RPBE": 0.66, "ωB97M-V": -2.72}, "agreement": "The slab's 4 methods with dispersion agree on the sign, and span 0.66 eV, or 25% of r²SCAN+rVV10's value. RPBE, without dispersion, has the opposite sign to r²SCAN+rVV10."}, {"quantity": "reaction energy", "definition": "The energy of the products apart less that of the reactants apart. It's negative where the step releases energy. The surface after was relaxed from this path's end, and may not be in its lowest form.", "eV": {"r²SCAN+rVV10": -1.67, "HSE06-D3(BJ)": -1.78, "rev-vdW-DF2": -1.34, "RPBE": 0.2, "ωB97M-V": -1.76}, "agreement": "The slab's 4 methods with dispersion agree on the sign, and span 0.44 eV, or 26% of r²SCAN+rVV10's value. RPBE, without dispersion, has the opposite sign to r²SCAN+rVV10."}, {"quantity": "reaction energy to the lowest product found", "definition": "The same equation's energy, to the lowest product of a separate search over sites and conformers, which a learned potential proposed and DFT relaxed. No path to that product was calculated. This case's series take this value. Its route or site, before it relaxed: at an OH bonded to one Hf, with that group's own hydrogen. In it O121 is bonded to Si127 and Hf97; Si127 is bonded to O121, O130, O154, O146 and O109.", "eV": {"r²SCAN+rVV10": -2.29, "HSE06-D3(BJ)": -2.49, "rev-vdW-DF2": -1.91, "RPBE": -0.34, "ωB97M-V": -2.42}, "agreement": "The slab's 4 methods with dispersion agree on the sign, and span 0.58 eV, or 25% of r²SCAN+rVV10's value. RPBE, without dispersion, has the same sign as r²SCAN+rVV10."}, {"quantity": "reaction energy before anything leaves", "definition": "The energy of the path's end less that of the reactants apart.", "eV": {"r²SCAN+rVV10": -2.57, "HSE06-D3(BJ)": -2.68, "rev-vdW-DF2": -2.11, "RPBE": 0.24, "ωB97M-V": -2.6}, "agreement": "The slab's 4 methods with dispersion agree on the sign, and span 0.57 eV, or 22% of r²SCAN+rVV10's value. RPBE, without dispersion, has the opposite sign to r²SCAN+rVV10."}, {"quantity": "desorption energy of what leaves", "definition": "The energy of the products apart less that of the path's end. It includes the surface's relaxation afterwards, and no barrier to it was searched for.", "eV": {"r²SCAN+rVV10": 0.91, "HSE06-D3(BJ)": 0.9, "rev-vdW-DF2": 0.77, "RPBE": -0.04, "ωB97M-V": 0.85}, "agreement": "The slab's 4 methods with dispersion agree on the sign, and span 0.14 eV, or 15% of r²SCAN+rVV10's value. RPBE, without dispersion, has the opposite sign to r²SCAN+rVV10."}], "rate_constants": {"about": "log₁₀ of rates in s⁻¹ over one saddle at one site, by harmonic transition-state theory. Each takes its method's energies, and r²SCAN+rVV10's quantum vibrations of the atoms that the zero-point terms cover, with those under 50 cm⁻¹ raised to that. The spread is that of the methods with dispersion. It isn't the whole error, since tunnelling, other paths, anharmonic motion and the other atoms' entropy are left out. None is given where a barrier is too low for the theory, or from a molecule that the method binds by under 3kT. They haven't been checked against measurements, and aren't rates of growth or etching.", "tables": [{"of": "From the path's start over the saddle. The molecule can desorb instead, so this doesn't rank gases by how readily they react. The products lie above this saddle, so the whole step can be far slower.", "rates": [{"celsius": 100, "log10_per_second": {"r²SCAN+rVV10": 5.6, "HSE06-D3(BJ)": 5.0, "rev-vdW-DF2": 6.5, "RPBE": null, "ωB97M-V": 4.8}, "spread_in_decades": 1.7}, {"celsius": 200, "log10_per_second": {"r²SCAN+rVV10": 7.1, "HSE06-D3(BJ)": 6.6, "rev-vdW-DF2": 7.8, "RPBE": null, "ωB97M-V": 6.5}, "spread_in_decades": 1.3}, {"celsius": 300, "log10_per_second": {"r²SCAN+rVV10": 8.1, "HSE06-D3(BJ)": 7.7, "rev-vdW-DF2": 8.7, "RPBE": null, "ωB97M-V": 7.6}, "spread_in_decades": 1.1}, {"celsius": 400, "log10_per_second": {"r²SCAN+rVV10": 8.8, "HSE06-D3(BJ)": 8.4, "rev-vdW-DF2": 9.3, "RPBE": null, "ωB97M-V": 8.3}, "spread_in_decades": 1.0}]}, {"of": "Backwards from the path's end over the saddle. The molecule can desorb instead, so this doesn't rank gases by how readily they react.", "rates": [{"celsius": 100, "log10_per_second": {"r²SCAN+rVV10": 5.8, "HSE06-D3(BJ)": 4.5, "rev-vdW-DF2": 5.4, "RPBE": null, "ωB97M-V": 6.1}, "spread_in_decades": 1.6}, {"celsius": 200, "log10_per_second": {"r²SCAN+rVV10": 7.3, "HSE06-D3(BJ)": 6.3, "rev-vdW-DF2": 7.0, "RPBE": null, "ωB97M-V": 7.6}, "spread_in_decades": 1.3}, {"celsius": 300, "log10_per_second": {"r²SCAN+rVV10": 8.3, "HSE06-D3(BJ)": 7.4, "rev-vdW-DF2": 8.0, "RPBE": null, "ωB97M-V": 8.5}, "spread_in_decades": 1.1}, {"celsius": 400, "log10_per_second": {"r²SCAN+rVV10": 9.0, "HSE06-D3(BJ)": 8.3, "rev-vdW-DF2": 8.8, "RPBE": null, "ωB97M-V": 9.2}, "spread_in_decades": 0.9}]}]}, "states": {"about": "All of these are r²SCAN+rVV10's, unless a key names another method. An atom's number is its place in the cell, and a bonded neighbour is any atom within about 1.3 times the sum of the covalent radii, which at a saddle can be a mere contact. Energies count from the surface before the step, with any arriving gas far away. An imaginary wavenumber is from DFT's curvature along a direction that the optimiser's model gave, so its size is a lower limit. Stiff vibrations are the harmonic ones above 1300 cm⁻¹, of the atoms around the reacting bonds alone. A slab's gap and edges are those of the whole thin slab at its k-points, surface states and underside included, so they aren't the material's own. Where a molecule has no bound empty level, its LUMO is a state of its box. The dipole is the whole cell's, and is positive where its positive end is on top.", "in_order": [{"state": "the surface before the step", "is": "a minimum", "lengths_Å": {"O115–H118": 0.99, "H124–O115": 3.28, "O121–H124": 0.96}, "stiff_vibrations_per_cm": [3172, 3842], "bonded_neighbours_Å": {"O115": "H118 0.99, Hf108 2.12, Hf92 2.17", "H118": "O115 0.99", "O121": "H124 0.96, Hf97 2.03", "H124": "O121 0.96"}, "bader_charges_e": {"O115": -1.32, "H118": 0.63, "O121": -1.25, "H124": 0.57}, "gap_eV": {"r²SCAN+rVV10": 4.86, "HSE06-D3(BJ)": 5.98}, "band_edges_from_the_vacuum_eV": {"r²SCAN+rVV10": {"highest_filled": -7.01, "lowest_empty": -2.15}, "HSE06-D3(BJ)": {"highest_filled": -7.74, "lowest_empty": -1.76}}, "dipole_e_Å": 0.01}, {"state": "the arriving gas", "is": "a molecule of SiC₈H₂₀O₄", "lengths_Å": {"Si127–O138": 1.63}, "stiff_vibrations_per_cm": [1399, 1510, 3011, 3058], "bonded_neighbours_Å": {"Si127": "O154 1.63, O146 1.63, O130 1.63, O138 1.63", "O138": "C137 1.43, Si127 1.63"}, "bader_charges_e": {"Si127": 3.32, "O138": -1.42}, "homo_lumo_gap_eV": {"r²SCAN+rVV10": 6.56, "HSE06-D3(BJ)": 7.1}}, {"state": "the path's start", "is": "a minimum", "energy_eV": -2.61, "lengths_Å": {"H118–O138": 3.08, "Si127–O121": 1.91, "O115–H118": 0.97, "Si127–O138": 1.78, "H124–O115": 3.42, "O121–H124": 0.96}, "stiff_vibrations_per_cm": [1312, 1404, 1484, 3017, 3113, 3703, 3833], "bonded_neighbours_Å": {"O115": "H118 0.97, Hf108 2.17, Hf92 2.20", "H118": "O115 0.97", "O121": "H124 0.96, Si127 1.91, Hf97 2.13", "H124": "O121 0.96", "Si127": "O146 1.70, O130 1.75, O138 1.78, O109 1.82, O154 1.83, O121 1.91", "O138": "C137 1.43, Si127 1.78, Hf100 2.25"}, "bader_charges_e": {"O115": -1.29, "H118": 0.59, "O121": -1.36, "H124": 0.59, "Si127": 3.34, "O138": -1.37, "sum over the atoms from the gas": 0.14}, "gap_eV": {"r²SCAN+rVV10": 4.38, "HSE06-D3(BJ)": 5.57}, "dipole_e_Å": 0.47, "other_bonds_since_the_reactants": "Hf100–O138, Hf106–O122, Hf107–O154 and O109–Si127 formed"}, {"state": "the saddle", "is": "a saddle", "energy_eV": -1.98, "lengths_Å": {"H118–O138": 1.15, "Si127–O121": 1.78, "O115–H118": 1.29, "Si127–O138": 2.02, "H124–O115": 3.6, "O121–H124": 0.96}, "angles_deg": {"O115–H118–O138": 171, "Si127–O138–H118": 135, "O138–Si127–O121": 81, "H124–O121–Si127": 116}, "imaginary_wavenumber_per_cm": 352, "stiff_vibrations_per_cm": [1413, 1509, 1597, 3027, 3123, 3832], "bonded_neighbours_Å": {"O115": "Hf92 2.06, Hf108 2.06", "H118": "O138 1.15", "O121": "H124 0.96, Si127 1.78, Hf97 2.22", "H124": "O121 0.96", "Si127": "O146 1.68, O130 1.74, O109 1.78, O121 1.78, O154 1.85, O138 2.02", "O138": "H118 1.15, C137 1.44, Si127 2.02"}, "bader_charges_e": {"O115": -1.32, "H118": 0.64, "O121": -1.38, "H124": 0.59, "Si127": 3.33, "O138": -1.28}, "gap_eV": {"r²SCAN+rVV10": 4.87, "HSE06-D3(BJ)": 5.95}, "dipole_e_Å": 0.61, "other_bonds_since_the_reactants": "Hf100–O130, Hf106–O122, Hf107–O154 and O109–Si127 formed"}, {"state": "the path's end", "is": "a minimum", "energy_eV": -2.57, "lengths_Å": {"H118–O138": 1.02, "Si127–O121": 1.69, "O115–H118": 1.47, "Si127–O138": 3.57, "H124–O115": 2.82, "O121–H124": 1.02}, "stiff_vibrations_per_cm": [1331, 1386, 1501, 1574, 2552, 2792, 2984, 3059], "bonded_neighbours_Å": {"O115": "Hf92 2.02, Hf108 2.02", "H118": "O138 1.02", "O121": "H124 1.02, Si127 1.69, Hf97 2.21", "H124": "O121 1.02", "Si127": "O146 1.68, O121 1.69, O130 1.70, O154 1.74, O109 1.78", "O138": "H118 1.02, C137 1.43"}, "bader_charges_e": {"O115": -1.3, "H118": 0.64, "O121": -1.49, "H124": 0.66, "Si127": 3.33, "O138": -1.2}, "gap_eV": {"r²SCAN+rVV10": 4.78, "HSE06-D3(BJ)": 5.91}, "dipole_e_Å": 0.63, "other_bonds_since_the_reactants": "Hf100–O130, Hf106–O122, Hf107–O154 and O109–Si127 formed"}, {"state": "the surface after the step", "is": "a minimum", "lengths_Å": {"Si127–O121": 1.71, "H124–O115": 1.67, "O121–H124": 1.02}, "stiff_vibrations_per_cm": [2662], "bonded_neighbours_Å": {"O115": "Hf108 2.03, Hf92 2.05", "O121": "H124 1.02, Si127 1.71, Hf97 2.20", "H124": "O121 1.02", "Si127": "O146 1.67, O130 1.70, O121 1.71, O154 1.75, O109 1.78"}, "bader_charges_e": {"O115": -1.31, "O121": -1.49, "H124": 0.66, "Si127": 3.33}, "gap_eV": {"r²SCAN+rVV10": 4.86, "HSE06-D3(BJ)": 5.97}, "band_edges_from_the_vacuum_eV": {"r²SCAN+rVV10": {"highest_filled": -6.18, "lowest_empty": -1.32}, "HSE06-D3(BJ)": {"highest_filled": -6.89, "lowest_empty": -0.92}}, "dipole_e_Å": 0.6, "other_bonds_since_the_reactants": "Hf100–O130, Hf106–O122, Hf107–O154 and O109–Si127 formed"}, {"state": "the leaving gas", "is": "a molecule of C₂H₆O", "lengths_Å": {"H118–O138": 0.96}, "stiff_vibrations_per_cm": [1435, 1519, 2969, 2995, 3827], "bonded_neighbours_Å": {"H118": "O138 0.96", "O138": "H118 0.96, C137 1.43"}, "bader_charges_e": {"H118": 0.56, "O138": -1.11}, "homo_lumo_gap_eV": {"r²SCAN+rVV10": 6.35, "HSE06-D3(BJ)": 6.97}}]}, "structures": {"about": "Positions in Å of the reacting groups and the atoms that hold them, with the vacuum along +z. The slab is periodic in its plane, so two bonded atoms may be printed a cell apart. The minima and saddles are r²SCAN+rVV10's.", "the path's start": "Hf92 7.76 5.37 14.41; Hf97 8.30 9.34 14.74; Hf100 10.76 6.81 14.95; Hf107 11.32 10.98 15.19; Hf108 5.00 7.15 15.03; O109 10.41 8.93 15.57; O115 6.69 6.31 16.10; H118 7.25 6.99 16.50; O121 8.42 8.96 16.84; H124 7.76 9.25 17.47; Si127 10.25 8.87 17.39; C128 14.10 8.39 18.75; C129 12.67 7.92 18.57; O130 11.93 8.88 17.84; H131 14.13 9.35 19.28; H132 14.59 8.52 17.78; H133 14.66 7.66 19.33; H134 12.20 7.78 19.56; H135 12.67 6.95 18.05; C136 8.77 5.78 18.57; C137 10.18 6.11 18.14; O138 10.26 7.11 17.12; H139 8.80 4.96 19.29; H140 8.31 6.64 19.06; H141 8.14 5.49 17.74; H142 10.75 6.44 19.00; H143 10.68 5.22 17.74; C144 8.72 9.28 21.11; C145 8.55 9.25 19.60; O146 9.76 8.86 19.01; H147 9.01 8.30 21.47; H148 9.50 9.99 21.39; H149 7.78 9.57 21.59; H150 7.73 8.56 19.35; H151 8.24 10.25 19.25; C152 11.90 12.17 18.43; C153 10.50 11.62 18.23; O154 10.43 10.67 17.15; H155 11.89 12.88 19.26; H156 12.60 11.37 18.66; H157 12.27 12.70 17.55; H158 10.18 11.11 19.13; H159 9.80 12.43 17.99", "the saddle": "Hf92 7.74 5.43 14.46; Hf97 8.24 9.38 14.66; Hf100 10.79 6.85 14.91; Hf107 11.32 10.95 15.21; Hf108 5.08 7.13 15.09; O109 10.13 8.88 15.55; O115 6.74 6.34 16.01; H118 7.63 6.97 16.70; O121 8.36 9.76 16.84; H124 7.57 9.58 17.35; Si127 9.82 8.85 17.31; C128 13.09 7.79 18.57; C129 11.80 7.04 18.33; O130 11.06 7.62 17.25; H131 12.89 8.83 18.85; H132 13.73 7.77 17.68; H133 13.65 7.33 19.39; H134 11.20 7.06 19.24; H135 12.03 6.01 18.05; C136 7.37 5.75 18.91; C137 8.67 6.30 18.34; O138 8.46 7.36 17.40; H139 7.60 5.00 19.66; H140 6.79 6.55 19.39; H141 6.74 5.30 18.14; H142 9.27 6.71 19.15; H143 9.25 5.50 17.86; C144 8.82 9.00 21.19; C145 8.57 9.27 19.72; O146 9.72 8.92 18.98; H147 9.03 7.95 21.35; H148 9.68 9.58 21.54; H149 7.95 9.28 21.78; H150 7.70 8.69 19.38; H151 8.32 10.34 19.57; C152 12.09 12.10 18.47; C153 10.74 11.44 18.27; O154 10.79 10.42 17.25; H155 12.00 12.86 19.24; H156 12.84 11.38 18.78; H157 12.45 12.58 17.56; H158 10.44 10.95 19.20; H159 9.98 12.17 17.98", "the path's end": "Hf92 7.71 5.44 14.52; Hf97 8.24 9.35 14.69; Hf100 10.79 6.83 14.89; Hf107 11.31 10.96 15.15; Hf108 5.05 7.11 15.06; O109 10.28 9.02 15.51; O115 6.61 6.25 16.01; H118 6.77 6.82 17.35; O121 8.34 8.94 16.86; H124 7.75 8.37 17.47; Si127 9.99 8.94 17.27; C128 12.68 7.38 18.74; C129 11.42 6.71 18.24; O130 10.86 7.48 17.16; H131 12.46 8.37 19.15; H132 13.41 7.46 17.93; H133 13.14 6.79 19.53; H134 10.68 6.63 19.04; H135 11.66 5.73 17.83; C136 6.98 5.01 19.22; C137 7.81 6.23 18.87; O138 7.01 7.24 18.25; H139 7.60 4.22 19.64; H140 6.20 5.27 19.94; H141 6.49 4.63 18.32; H142 8.25 6.67 19.77; H143 8.63 5.95 18.20; C144 9.22 9.52 21.15; C145 8.78 9.46 19.70; O146 9.80 8.83 18.93; H147 9.43 8.52 21.52; H148 10.13 10.12 21.26; H149 8.43 9.96 21.76; H150 7.85 8.88 19.62; H151 8.55 10.46 19.32; C152 12.29 11.95 18.47; C153 10.86 11.47 18.34; O154 10.69 10.53 17.25; H155 12.33 12.68 19.28; H156 12.96 11.13 18.72; H157 12.65 12.43 17.56; H158 10.56 10.97 19.26; H159 10.18 12.30 18.14"}, "notes_on_the_results": {"doubts": ["This path's product lies 0.6 eV above the lowest that was found in r²SCAN+rVV10, so the rise to it is this path's alone, and the step's may be far lower."]}, "run_times": ["search for the step's paths with the learned potential PET-MAD and D3(BJ) (159 atoms): 15,815 s on 16 vCPUs (Intel Xeon).", "first guesses at the step's saddles with the learned potential PET-MAD and D3(BJ) (159 atoms): 610 s on 16 vCPUs (Intel Xeon).", "searches for saddles and their ends with a learned potential, and not DFT, 3 runs (159 atoms): 30 to 911 s each on one shared H100.", "turning groups about their bonds, with no energies: 3 s on 4 vCPUs (AMD EPYC).", "relaxations with a learned potential, and not DFT, 2 runs (150 to 159 atoms): 50 to 85 s each on one shared H100.", "checks of the proposed structures with the learned potential PET-MAD and D3(BJ), 2 runs (159 atoms): 78 to 687 s each on 8 vCPUs (AMD EPYC).", "r²SCAN+rVV10 relaxation in our DFT code, with the learned potential PET-MAD choosing the steps, 11 runs (126 to 159 atoms): 46 to 371 s each on 16 vCPUs (AMD EPYC, AMD EPYC 9755, Intel Xeon).", "r²SCAN+rVV10 single point in our DFT code, with a search for lower electronic states, 14 runs (126 to 159 atoms): 105 to 600 s each on 16 vCPUs (AMD EPYC, Intel Xeon).", "r²SCAN+rVV10 relaxation of a molecule in our DFT code, with the learned potential PET-MAD choosing the steps (33 atoms): 28 s on 16 vCPUs (AMD EPYC).", "r²SCAN+rVV10 single point of a molecule in our DFT code, with a search for lower electronic states (33 atoms): 28 s on 16 vCPUs (AMD EPYC).", "r²SCAN+rVV10 search for saddles and their ends in our DFT code, with the learned potential PET-MAD choosing the steps (159 atoms): 3,063 s on 16 vCPUs (AMD EPYC 9755).", "search for the lowest product with the learned potential PET-MAD and D3(BJ) (159 atoms): 681 s on 16 vCPUs (AMD EPYC).", "r²SCAN+rVV10 relaxation of a molecule in our DFT code, with the learned potential PET-MAD choosing the steps, 2 runs (9 atoms): 18 to 20 s each on 8 vCPUs (AMD EPYC).", "r²SCAN+rVV10 single point of a molecule in our DFT code, with a search for lower electronic states, 2 runs (9 atoms): 29 to 51 s each on 8 vCPUs (AMD EPYC, Intel Xeon).", "rev-vdW-DF2 single point in our DFT code, with a search for lower electronic states, 2 runs (126 to 150 atoms): 72 to 109 s each on 16 vCPUs (AMD EPYC).", "RPBE single point in our DFT code, with a search for lower electronic states, 2 runs (126 to 150 atoms): 59 to 60 s each on 16 vCPUs (AMD EPYC).", "HSE06-D3(BJ) single point in our DFT code, with a search for lower electronic states (150 atoms): 871 s on 16 vCPUs (Intel Xeon).", "ωB97M-V single point in our DFT code, with a search for lower electronic states (150 atoms): 2,771 s on 16 vCPUs (Intel Xeon).", "rev-vdW-DF2 single point of a molecule in our DFT code, with a search for lower electronic states (33 atoms): 34 s on 16 vCPUs (AMD EPYC).", "RPBE single point of a molecule in our DFT code, with a search for lower electronic states (33 atoms): 18 s on 16 vCPUs (AMD EPYC).", "HSE06-D3(BJ) single point of a molecule in our DFT code, with a search for lower electronic states (33 atoms): 10 s on one H200.", "ωB97M-V single point of a molecule in our DFT code, with a search for lower electronic states (33 atoms): 16 s on one H200.", "rev-vdW-DF2 single point of a molecule in our DFT code, with a search for lower electronic states (9 atoms): 31 s on 8 vCPUs (Intel Xeon).", "RPBE single point of a molecule in our DFT code, with a search for lower electronic states (9 atoms): 21 s on 8 vCPUs (Intel Xeon).", "HSE06-D3(BJ) single point of a molecule in our DFT code, with a search for lower electronic states (9 atoms): 42 s on 8 vCPUs (Intel Xeon).", "ωB97M-V single point of a molecule in our DFT code, with a search for lower electronic states (9 atoms): 91 s on 8 vCPUs (Intel Xeon).", "HSE06-D3(BJ) single point in our DFT code, with a search for lower electronic states (126 atoms): 18 s on one H200.", "ωB97M-V single point in our DFT code, with a search for lower electronic states (126 atoms): 56 s on one H200.", "rev-vdW-DF2 single points on 4 structures in our DFT code, with a search for lower electronic states (159 atoms): 413 s on 16 vCPUs (Intel Xeon).", "RPBE single points on 4 structures in our DFT code, with a search for lower electronic states (159 atoms): 493 s on 16 vCPUs (AMD EPYC).", "HSE06-D3(BJ) single points on 4 structures in our DFT code, with a search for lower electronic states (159 atoms): 7,845 s on 16 vCPUs (Intel Xeon).", "ωB97M-V single points on 4 structures in our DFT code, with a search for lower electronic states (159 atoms): 9,800 s on 16 vCPUs (AMD EPYC).", "r²SCAN+rVV10 force constants by finite differences in our DFT code, 6 runs (33 to 159 atoms): 389 to 3,022 s each on 16 vCPUs (AMD EPYC, Intel Xeon).", "r²SCAN+rVV10 force constants by finite differences in our DFT code (9 atoms): 196 s on 8 vCPUs (Intel Xeon)."]}